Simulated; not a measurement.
{"series": "addition to dangling bonds, as the crystal changes (reaction: GeCl₂(g) → GeCl₂*; face: (110); cover of the other sites: H; site: two bonded surface atoms)", "what_changes": "the crystal", "about": "These values are gathered from the members' own records, and the series may have further members that aren't given here. A pair of members is compared in the methods that have both. The methods disagree on it if two put it in opposite orders, each by more than any stated margin, and it's otherwise too close to tell if one is within that margin. Signs are counted likewise. A percentage is null where the mean size is within the margin. Agreement between methods doesn't show that they're right.", "quantities": [{"quantity": "the barrier from the lowest earlier minimum on the surface to the saddle, in eV", "methods_and_checks": ["Plane-wave PAW DFT on slabs in the DFT code, with no zero-point terms. A learned potential proposed the structures, r²SCAN+rVV10 converged them, and any other method is a single point on those. This sort of step missed our check against measurements. Against the measured activation energy of acetylene's sticking on Si(001), with zero-point terms added and the lowest of our mechanisms, r²SCAN+rVV10 was 0.50 eV too low (311% of its size). On the same structures the error was 0.48 eV (302%) in HSE06-D3(BJ), 0.41 eV (255%) in rev-vdW-DF2, 0.01 eV (6%) in RPBE. An apparent activation energy of sticking is only a rough measure of the saddle's energy from the gas. RPBE has no dispersion term, so can put a state that dispersion binds, as it does a large adsorbed molecule, far too high. The methods' agreement is therefore also counted without it. A value “on a cluster” is a hybrid's on the slab, corrected to the named method on a cluster that is cut from it, and so isn't independent of that hybrid's."], "members": [{"member": "Ge, at two bonded surface atoms (bare Ge and bare Ge)", "note": "Its own record lists a doubt. Its barrier counts from a state that already has one of the new bonds, so its saddle is only the later part's.", "r²SCAN+rVV10": 0.19, "HSE06-D3(BJ)": 0.19, "rev-vdW-DF2": 0.25, "RPBE": 0.19, "ωB97M-V on a cluster": 0.25}, {"member": "Si, at two bonded surface atoms (bare Si and bare Si)", "note": "Its own record lists a doubt. Its barrier counts from a state that already has one of the new bonds, so its saddle is only the later part's.", "r²SCAN+rVV10": 0.12, "CCSD(T) on a cluster": 0.12, "HSE06-D3(BJ)": 0.12, "rev-vdW-DF2": 0.14, "RPBE": 0.17, "ωB97M-V on a cluster": 0.08}], "agreement": {"margin": 0.03, "all methods but RPBE and ωB97M-V on a cluster and CCSD(T) on a cluster": {"on_each_member's_sign": {"agree": 2, "disagree": 0}, "on_each_pair's_order": {"agree": 1, "disagree": 0}}, "all methods": {"on_each_member's_sign": {"agree": 2, "disagree": 0}, "on_each_pair's_order": {"agree": 0, "disagree": 0, "too_close_to_tell": 1}}, "HSE06-D3(BJ) against r²SCAN+rVV10": {"on_each_member's_sign": {"agree": 2, "disagree": 0}, "on_each_pair's_order": {"agree": 1, "disagree": 0}, "mean_difference": 0.0, "mean_absolute_difference_as_percent_of_the_mean_size": 0.0, "mean_absolute_difference_in_changes_between_members_as_percent_of_their_mean_size": 0.0}, "rev-vdW-DF2 against r²SCAN+rVV10": {"on_each_member's_sign": {"agree": 2, "disagree": 0}, "on_each_pair's_order": {"agree": 1, "disagree": 0}, "mean_difference": 0.04, "mean_absolute_difference_as_percent_of_the_mean_size": 25.8, "mean_absolute_difference_in_changes_between_members_as_percent_of_their_mean_size": 57.1}, "RPBE against r²SCAN+rVV10": {"on_each_member's_sign": {"agree": 2, "disagree": 0}, "on_each_pair's_order": {"agree": 0, "disagree": 0, "too_close_to_tell": 1}, "mean_difference": 0.025, "mean_absolute_difference_as_percent_of_the_mean_size": 16.1, "mean_absolute_difference_in_changes_between_members_as_percent_of_their_mean_size": 71.4}, "ωB97M-V on a cluster against r²SCAN+rVV10": {"on_each_member's_sign": {"agree": 2, "disagree": 0}, "on_each_pair's_order": {"agree": 1, "disagree": 0}, "mean_difference": 0.01, "mean_absolute_difference_as_percent_of_the_mean_size": 32.3, "mean_absolute_difference_in_changes_between_members_as_percent_of_their_mean_size": 142.9}}}, {"quantity": "the largest rise on the whole way from the reactants to the products, any desorption included, in eV", "methods_and_checks": ["Plane-wave PAW DFT on slabs in the DFT code, with no zero-point terms. A learned potential proposed the structures, r²SCAN+rVV10 converged them, and any other method is a single point on those. This sort of step missed our check against measurements. Against the measured activation energy of acetylene's sticking on Si(001), with zero-point terms added and the lowest of our mechanisms, r²SCAN+rVV10 was 0.50 eV too low (311% of its size). On the same structures the error was 0.48 eV (302%) in HSE06-D3(BJ), 0.41 eV (255%) in rev-vdW-DF2, 0.01 eV (6%) in RPBE. An apparent activation energy of sticking is only a rough measure of the saddle's energy from the gas. RPBE has no dispersion term, so can put a state that dispersion binds, as it does a large adsorbed molecule, far too high. The methods' agreement is therefore also counted without it. A value “on a cluster” is a hybrid's on the slab, corrected to the named method on a cluster that is cut from it, and so isn't independent of that hybrid's."], "members": [{"member": "Ge, at two bonded surface atoms (bare Ge and bare Ge)", "note": "Its own record lists a doubt. Its barrier counts from a state that already has one of the new bonds, so its saddle is only the later part's.", "r²SCAN+rVV10": 0.19, "HSE06-D3(BJ)": 0.19, "rev-vdW-DF2": 0.25, "RPBE": 0.19, "ωB97M-V on a cluster": 0.25}, {"member": "Si, at two bonded surface atoms (bare Si and bare Si)", "note": "Its own record lists a doubt. Its barrier counts from a state that already has one of the new bonds, so its saddle is only the later part's.", "r²SCAN+rVV10": 0.12, "CCSD(T) on a cluster": 0.12, "HSE06-D3(BJ)": 0.12, "rev-vdW-DF2": 0.14, "RPBE": 0.17, "ωB97M-V on a cluster": 0.08}], "agreement": {"margin": 0.03, "all methods but RPBE and ωB97M-V on a cluster and CCSD(T) on a cluster": {"on_each_member's_sign": {"agree": 2, "disagree": 0}, "on_each_pair's_order": {"agree": 1, "disagree": 0}}, "all methods": {"on_each_member's_sign": {"agree": 2, "disagree": 0}, "on_each_pair's_order": {"agree": 0, "disagree": 0, "too_close_to_tell": 1}}, "HSE06-D3(BJ) against r²SCAN+rVV10": {"on_each_member's_sign": {"agree": 2, "disagree": 0}, "on_each_pair's_order": {"agree": 1, "disagree": 0}, "mean_difference": 0.0, "mean_absolute_difference_as_percent_of_the_mean_size": 0.0, "mean_absolute_difference_in_changes_between_members_as_percent_of_their_mean_size": 0.0}, "rev-vdW-DF2 against r²SCAN+rVV10": {"on_each_member's_sign": {"agree": 2, "disagree": 0}, "on_each_pair's_order": {"agree": 1, "disagree": 0}, "mean_difference": 0.04, "mean_absolute_difference_as_percent_of_the_mean_size": 25.8, "mean_absolute_difference_in_changes_between_members_as_percent_of_their_mean_size": 57.1}, "RPBE against r²SCAN+rVV10": {"on_each_member's_sign": {"agree": 2, "disagree": 0}, "on_each_pair's_order": {"agree": 0, "disagree": 0, "too_close_to_tell": 1}, "mean_difference": 0.025, "mean_absolute_difference_as_percent_of_the_mean_size": 16.1, "mean_absolute_difference_in_changes_between_members_as_percent_of_their_mean_size": 71.4}, "ωB97M-V on a cluster against r²SCAN+rVV10": {"on_each_member's_sign": {"agree": 2, "disagree": 0}, "on_each_pair's_order": {"agree": 1, "disagree": 0}, "mean_difference": 0.01, "mean_absolute_difference_as_percent_of_the_mean_size": 32.3, "mean_absolute_difference_in_changes_between_members_as_percent_of_their_mean_size": 142.9}}}, {"quantity": "the saddle's energy from the gas, in eV", "methods_and_checks": ["Plane-wave PAW DFT on slabs in the DFT code, with no zero-point terms. A learned potential proposed the structures, r²SCAN+rVV10 converged them, and any other method is a single point on those. This sort of step missed our check against measurements. Against the measured activation energy of acetylene's sticking on Si(001), with zero-point terms added and the lowest of our mechanisms, r²SCAN+rVV10 was 0.50 eV too low (311% of its size). On the same structures the error was 0.48 eV (302%) in HSE06-D3(BJ), 0.41 eV (255%) in rev-vdW-DF2, 0.01 eV (6%) in RPBE. An apparent activation energy of sticking is only a rough measure of the saddle's energy from the gas. RPBE has no dispersion term, so can put a state that dispersion binds, as it does a large adsorbed molecule, far too high. The methods' agreement is therefore also counted without it. A value “on a cluster” is a hybrid's on the slab, corrected to the named method on a cluster that is cut from it, and so isn't independent of that hybrid's."], "members": [{"member": "Ge, at two bonded surface atoms (bare Ge and bare Ge)", "note": "Its own record lists a doubt. Its barrier counts from a state that already has one of the new bonds, so its saddle is only the later part's.", "r²SCAN+rVV10": -0.73, "HSE06-D3(BJ)": -0.82, "rev-vdW-DF2": -0.5, "RPBE": 0.0, "ωB97M-V on a cluster": -0.57}, {"member": "Si, at two bonded surface atoms (bare Si and bare Si)", "note": "Its own record lists a doubt. Its barrier counts from a state that already has one of the new bonds, so its saddle is only the later part's.", "r²SCAN+rVV10": -0.87, "CCSD(T) on a cluster": -0.72, "HSE06-D3(BJ)": -0.94, "rev-vdW-DF2": -0.74, "RPBE": -0.19, "ωB97M-V on a cluster": -0.7}], "agreement": {"margin": 0.03, "all methods but RPBE and ωB97M-V on a cluster and CCSD(T) on a cluster": {"on_each_member's_sign": {"agree": 2, "disagree": 0}, "on_each_pair's_order": {"agree": 1, "disagree": 0}}, "all methods": {"on_each_member's_sign": {"agree": 1, "disagree": 0, "too_close_to_tell": 1}, "on_each_pair's_order": {"agree": 1, "disagree": 0}}, "HSE06-D3(BJ) against r²SCAN+rVV10": {"on_each_member's_sign": {"agree": 2, "disagree": 0}, "on_each_pair's_order": {"agree": 1, "disagree": 0}, "mean_difference": -0.08, "mean_absolute_difference_as_percent_of_the_mean_size": 10.0, "mean_absolute_difference_in_changes_between_members_as_percent_of_their_mean_size": 14.3}, "rev-vdW-DF2 against r²SCAN+rVV10": {"on_each_member's_sign": {"agree": 2, "disagree": 0}, "on_each_pair's_order": {"agree": 1, "disagree": 0}, "mean_difference": 0.18, "mean_absolute_difference_as_percent_of_the_mean_size": 22.5, "mean_absolute_difference_in_changes_between_members_as_percent_of_their_mean_size": 71.4}, "RPBE against r²SCAN+rVV10": {"on_each_member's_sign": {"agree": 1, "disagree": 0, "too_close_to_tell": 1}, "on_each_pair's_order": {"agree": 1, "disagree": 0}, "mean_difference": 0.705, "mean_absolute_difference_as_percent_of_the_mean_size": 88.1, "mean_absolute_difference_in_changes_between_members_as_percent_of_their_mean_size": 35.7}, "ωB97M-V on a cluster against r²SCAN+rVV10": {"on_each_member's_sign": {"agree": 2, "disagree": 0}, "on_each_pair's_order": {"agree": 1, "disagree": 0}, "mean_difference": 0.165, "mean_absolute_difference_as_percent_of_the_mean_size": 20.6, "mean_absolute_difference_in_changes_between_members_as_percent_of_their_mean_size": 7.1}}}, {"quantity": "the reaction energy, in eV", "methods_and_checks": ["Plane-wave PAW DFT on slabs in the DFT code, with no zero-point terms. A learned potential proposed the structures, r²SCAN+rVV10 converged them, and any other method is a single point on those. This sort of step missed our check against measurements. Against the measured activation energy of acetylene's sticking on Si(001), with zero-point terms added and the lowest of our mechanisms, r²SCAN+rVV10 was 0.50 eV too low (311% of its size). On the same structures the error was 0.48 eV (302%) in HSE06-D3(BJ), 0.41 eV (255%) in rev-vdW-DF2, 0.01 eV (6%) in RPBE. An apparent activation energy of sticking is only a rough measure of the saddle's energy from the gas. RPBE has no dispersion term, so can put a state that dispersion binds, as it does a large adsorbed molecule, far too high. The methods' agreement is therefore also counted without it. A value “on a cluster” is a hybrid's on the slab, corrected to the named method on a cluster that is cut from it, and so isn't independent of that hybrid's."], "members": [{"member": "Ge, at two bonded surface atoms (bare Ge and bare Ge)", "note": "Its own record lists a doubt. Its barrier counts from a state that already has one of the new bonds, so its saddle is only the later part's.", "r²SCAN+rVV10": -1.03, "HSE06-D3(BJ)": -1.1, "rev-vdW-DF2": -0.51, "RPBE": 0.02, "ωB97M-V on a cluster": -0.77}, {"member": "Si, at two bonded surface atoms (bare Si and bare Si)", "note": "Its own record lists a doubt. Its barrier counts from a state that already has one of the new bonds, so its saddle is only the later part's.", "r²SCAN+rVV10": -1.55, "CCSD(T) on a cluster": -1.41, "HSE06-D3(BJ)": -1.57, "rev-vdW-DF2": -1.13, "RPBE": -0.6, "ωB97M-V on a cluster": -1.26}], "agreement": {"margin": 0.03, "all methods but RPBE and ωB97M-V on a cluster and CCSD(T) on a cluster": {"on_each_member's_sign": {"agree": 2, "disagree": 0}, "on_each_pair's_order": {"agree": 1, "disagree": 0}}, "all methods": {"on_each_member's_sign": {"agree": 1, "disagree": 0, "too_close_to_tell": 1}, "on_each_pair's_order": {"agree": 1, "disagree": 0}}, "HSE06-D3(BJ) against r²SCAN+rVV10": {"on_each_member's_sign": {"agree": 2, "disagree": 0}, "on_each_pair's_order": {"agree": 1, "disagree": 0}, "mean_difference": -0.045, "mean_absolute_difference_as_percent_of_the_mean_size": 3.5, "mean_absolute_difference_in_changes_between_members_as_percent_of_their_mean_size": 9.6}, "rev-vdW-DF2 against r²SCAN+rVV10": {"on_each_member's_sign": {"agree": 2, "disagree": 0}, "on_each_pair's_order": {"agree": 1, "disagree": 0}, "mean_difference": 0.47, "mean_absolute_difference_as_percent_of_the_mean_size": 36.4, "mean_absolute_difference_in_changes_between_members_as_percent_of_their_mean_size": 19.2}, "RPBE against r²SCAN+rVV10": {"on_each_member's_sign": {"agree": 1, "disagree": 0, "too_close_to_tell": 1}, "on_each_pair's_order": {"agree": 1, "disagree": 0}, "mean_difference": 1.0, "mean_absolute_difference_as_percent_of_the_mean_size": 77.5, "mean_absolute_difference_in_changes_between_members_as_percent_of_their_mean_size": 19.2}, "ωB97M-V on a cluster against r²SCAN+rVV10": {"on_each_member's_sign": {"agree": 2, "disagree": 0}, "on_each_pair's_order": {"agree": 1, "disagree": 0}, "mean_difference": 0.275, "mean_absolute_difference_as_percent_of_the_mean_size": 21.3, "mean_absolute_difference_in_changes_between_members_as_percent_of_their_mean_size": 5.8}}}]}